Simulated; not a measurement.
{"formula": "CsRbGeF6", "space_group": "P312", "property": "band gap", "method": {"name": "HSE06, without phonons or spin–orbit coupling, but for the values that name the coupling", "program": "dft"}, "structure": {"cell": {"a": 6.41, "c": 5.535}, "sites": [["Cs", "1a", 0, 0, 0], ["Rb", "1d", "1/3", "2/3", 0.5], ["Ge", "1f", "2/3", "1/3", 0.5], ["F", "6l", 0.4342, 0.1033, 0.6874]], "relaxed_in": "r²SCAN", "starting_structure": "a calculated one from the Alexandria database"}, "values": {"band_gap_eV": 8.04, "gap_type": "direct", "valence_top_at": "Γ", "conduction_bottom_at": "Γ", "least_direct_gap_eV": 8.04, "band_gap_with_spin_orbit_eV": 8.03}, "ground_state": {"method": "r²SCAN", "program": "dft", "energy_above_hull_meV_per_atom": 69, "band_gap_eV": 6.75, "magnetic_order": "none"}, "notes_on_the_results": {"notes": ["The gap with spin–orbit coupling is HSE06's, less the 0.01 eV that the coupling takes from the gap in r²SCAN on this structure."], "on_the_method": {"known_error": "In our tests on 19 halides to which it gave over 6 eV, HSE06 was 2 eV narrower than the measured gap on average."}}, "run_times": {"this_property": ["HSE06 single point with band energies (9 atoms, 36 k-points, bands at 2 k-points): 14 s on 16 vCPUs (Intel Xeon).", "r²SCAN+SOC single point with band energies (9 atoms, 4×4×4 k-mesh, with a search for the band edges over many further k-points): 23 s on 16 vCPUs (Intel Xeon).", "Together these used 9.9 vCPU-minutes.", "Of these, the runs added for a study of the band edges with spin–orbit coupling (methods run: r²SCAN+SOC) used 6.1 vCPU-minutes.", "A calculation may also rest on runs that weren't added for it."]}}